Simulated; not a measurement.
{"formula": "Ta5VW6", "space_group": "Immm", "property": "electric field gradients and quadrupole couplings", "method": {"name": "r²SCAN", "program": "dft", "known_error": "In our tests on 74 crystals, 83 quadrupole couplings of various elements lay typically 10% from the measured ones, and within 25% four times in five, though small ones can be far off."}, "notes": ["Spin–orbit coupling is left out, which can move the gradients at and beside Ta and W. In our tests it moved some heavy elements' by next to nothing, and Bi's in Bi₂Se₃ by over half."], "caution": "Some of these results are doubtful; see the notes after them.", "values": {"sites": null}, "structure": {"cell": {"a": 4.534, "b": 6.407, "c": 13.572}, "sites": [["Ta", "2a", 0, 0, 0], ["Ta", "4i", 0, 0, 0.3338], ["Ta", "4j", 0.5, 0, 0.1663], ["V", "2d", 0.5, 0, 0.5], ["W", "4h", 0, 0.2443, 0.5], ["W", "8l", 0, 0.2529, 0.1644]], "relaxed_in": "r²SCAN", "starting_structure": "a calculated one from the Alexandria database"}, "ground_state": {"method": "r²SCAN", "program": "dft", "energy_above_hull_meV_per_atom": 51, "magnetic_order": "none"}, "notes_on_the_results": {"notes": ["The gradients are for atoms at rest. Vzz is the tensor's principal value of largest size, in 10²¹ V/m², and η its asymmetry. C_Q is the size of eQVzz/h, for ⁵¹V, which has spin 7/2 and Q = −52 mb (Stone, IAEA, INDC(NDS)-0833, 2021). A site's number counts its element's sites in the structure's order. None is given as a value, since a gradient at V didn't settle.", "The gradient at V didn't settle, since its Vzz of about +0.10 changes by 0.10 on a coarser mesh of k-points.", "Vzz at other sites: Ta1 +0.65, Ta2 −0.65, Ta3 +0.38, W1 +0.77, W2 −0.84. Vzz at Ta and W is unsure, since it changes much with the k-points.", "At another element's site that isn't called unsure, a coarser mesh of k-points may change the gradient by up to a quarter, or by 0.04 × 10²¹ V/m² where it is small."]}, "run_times": {"this_property": ["r²SCAN single point with electric field gradients, 2 runs (12 atoms): 11 s (480 k-points) and 15 s (960 k-points) on 16 vCPUs (AMD EPYC)."]}}